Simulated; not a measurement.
{"formula": "Y3CSb", "space_group": "Cmcm", "property": "altermagnetism and spin splitting", "method": {"name": "r²SCAN", "program": "dft", "known_error": "Its classing of a given order agreed with a second analysis for all 137 antiferromagnets in our tests, so it is as sure as the calculated order and structure."}, "notes": ["The values leave out spin–orbit coupling.", "The remaining notes are on the crystal's structure and ground state.", "r²SCAN can give a metal moments that are too large, or that the real one lacks, and can choose the wrong order."], "values": {"is_altermagnet": false, "largest_spin_moment_within_a_sphere_μB": 0.08}, "structure": {"cell": {"a": 3.887, "b": 12.644, "c": 9.631}, "sites": [["Y", "4c", 0, 0.052, 0.25], ["Y", "8f", 0, 0.3765, 0.0494], ["C", "4a", 0, 0, 0], ["Sb", "4c", 0, 0.7474, 0.25]], "relaxed_in": "r²SCAN", "starting_structure": "a calculated one from the Open Quantum Materials Database"}, "ground_state": {"method": "r²SCAN", "program": "dft", "energy_above_hull_meV_per_atom": 0, "magnetic_order": "antiferromagnetic"}, "notes_on_the_results": {"notes": ["In the calculated order, spins are parallel out to 3.59 Å, and opposed in 2/3 of the Y2–Y2 pairs at 3.86 Å and in none of the Y1–Y1 pairs at 3.89 Å. An element's sites are numbered as they come in the structure. The real crystal's pattern can be another.", "It isn't an altermagnet, since a translation takes one spin's atoms to the other's, which makes the two spins' bands the same at every k-point. None of the orders that were searched is one."]}}